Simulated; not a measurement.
{"formula": "Ti4Co7Sn6", "space_group": "R-3m", "property": "orbital make-up of the electronic states", "method": {"name": "r²SCAN, with Löwdin's projections of the states", "program": "our DFT code", "known_error": "In our tests on 61 crystals, our DFT code and VASP agreed within 0.05 eV on a centre and 1 point on a share nine times in ten, but another choice of orbitals often changes a share by 10 to 60% of itself, and typically moves a centre by 0.1 eV, or by 0.3 for an early metal's d and 0.7 for a metal's p."}, "notes": ["Our DFT code projects the states on free atoms' orbitals, made orthogonal by Löwdin's method, and our own script averages over energy, so counts and shares are approximate.", "A shell's centre is the mean energy of the middle 80% of its filled states, over all its element's atoms, and its marks are the means around their 10% and 90% points. Its count includes its share of the bonds, so a formally empty shell has one too.", "Energies are from the Fermi level, and states are counted down to −12 eV, or −17 for Ti 3d, Sn 5s and Sn 5p. A shell may have gaps between its marks, so its centre is a mean and needn't be a level. Weight in a distant band can pull a mark far out, and the centre too.", "Densities of states are of both spins, and are converged to about 5%, except beside narrow peaks and in dips. Those at the Fermi level are averaged over about 0.1 eV, so beside a steep edge they take in its tail.", "The rest of the states lies in shells that aren't named, such as most elements' outer s, or in no orbital, as between the atoms. Most metals' empty p shells aren't projected on, so their neighbours' counts and shares take in part of that weight.", "These states are calculated without spin–orbit coupling, which would split Sn 5p.", "The remaining notes are on the crystal's structure and ground state.", "r²SCAN puts the magnetic metals Cr, Fe and Co too low in energy beside many of their compounds, so one that has been made can seem unstable, most of all where that element is among its competing phases. r²SCAN puts grey tin, the reference for Sn, about 0.1 eV per atom too far below white tin, the metal (against the real difference in Mehl et al., arXiv:2010.07168). So a metal's formation energy can be about 0.1 eV too high for each Sn atom, as our fit to measured intermetallics also finds, with a wide scatter. That changes its energy above the hull only where elemental Sn is a competing phase.", "r²SCAN can give a metal moments that are too large, or that the real one lacks, and can choose the wrong order."], "caution": "The crystal's structure or ground state is in some doubt; see the notes after the results.", "values": {"filled_shells": {"Ti 3d": {"electrons_per_atom": 2.9, "centre_eV": -1.98, "lower_mark_eV": -4.7, "upper_mark_eV": -0.4}, "Co 3d": {"electrons_per_atom": 7.9, "centre_eV": -2.2, "lower_mark_eV": -3.8, "upper_mark_eV": -0.8}, "Sn 5s": {"electrons_per_atom": 1.4, "centre_eV": -8.22, "lower_mark_eV": -10.4, "upper_mark_eV": -3.7}, "Sn 5p": {"electrons_per_atom": 3.1, "centre_eV": -3.63, "lower_mark_eV": -6.9, "upper_mark_eV": -1.2}}, "states_at_the_fermi_level_per_eV_per_atom": 0.44, "mean_states_per_eV_per_atom_in_ranges_from_the_fermi_level": {"−1.5 to 0 eV": 0.93, "−0.3 to 0 eV": 0.5, "0 to 0.3 eV": 0.71, "0 to 1.5 eV": 1.04}, "shares_at_the_fermi_level_percent": {"Co 3d": 48, "Ti 3d": 39, "Sn 5p": 8, "Sn 5s": 1, "the rest": 4}, "states_at_the_fermi_level_per_eV_per_atom_of_its_element": {"Ti 3d": 0.73, "Co 3d": 0.51, "Sn 5s": 0.017, "Sn 5p": 0.1}}, "structure": {"cell": {"a": 11.423, "c": 14.432}, "sites": [["Ti", "6c", 0, 0, 0.2178], ["Ti", "18h", 0.1636, 0.8364, 0.5651], ["Co", "3a", 0, 0, 0], ["Co", "3b", 0, 0, 0.5], ["Co", "36i", 0.011, 0.2498, 0.2377], ["Sn", "18h", 0.0964, 0.9036, 0.3863], ["Sn", "18h", 0.1095, 0.8905, 0.9116]], "relaxed_in": "r²SCAN", "starting_structure": "a guess, made by putting other elements into a known structure and scaling its cell"}, "ground_state": {"method": "r²SCAN", "program": "our DFT code", "energy_above_hull_meV_per_atom": 258, "magnetic_order": "antiferromagnetic"}, "notes_on_the_results": {"notes": ["Within 1.5 eV of the Fermi level the density of states, per eV and atom and averaged over about 0.1 eV, is highest (1.66) at −1.30 eV. Within 1.5 eV of the Fermi level it is lowest (0.44) at the Fermi level.", "The remaining notes are on the crystal's structure and ground state.", "The crystal's relaxation began in space group Im-3m with 17 atoms in the primitive cell, and didn't keep that symmetry.", "Against the structure on which the magnetic orders were first compared, the lowest one's relaxation strains the crystal by up to 2.4% and shifts atoms by up to 0.45 Å."]}, "run_times": {"this_property": ["Our DFT code, r²SCAN single point with density of states (68 atoms, 5×5×5 k-mesh, 8×8×8 k-mesh for the density of states, spin-polarised): 12 min on 16 vCPUs (AMD EPYC)."]}}